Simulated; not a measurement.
{"subject": "Diffusion of one Au adatom on Hf(0001)", "series": ["Adatoms on Hf(0001), in which the adatom changes", "Au adatoms on metals' close-packed faces, in which the substrate's metal changes"], "substrate": "The cell has Hf₆₄ and one adatom, in 12.64 × 12.64 Å at 60°, and is 22.8 Å high. It was cut from the hcp crystal (a = 3.160 Å in PBEsol, and r²SCAN+rVV10's c/a of 1.577), with close-packed rows along x, and its lowest 32 atoms are held. The clean slab was relaxed in each semilocal method, also from one random shake, which found nothing lower by over 0.02 eV. No other reconstruction was tried, whatever the real face does.", "method": {"PBEsol": "Plane-wave PAW in the DFT code, with a cutoff of 420 eV (the middle of a smooth one), 3 × 3 k-points centred on Γ, Gaussian smearing of 0.15 eV extrapolated to zero, and a dipole correction. Sites and saddles were run without spin, unless a test of each found a lower magnetic state. Each site and saddle is converged to 0.03 eV/Å on DFT's own forces, and each saddle's DFT curvature along its path is negative or nearly zero, unless a doubt says otherwise. Forces had an SCF tolerance of 1e-6 eV an atom, which is looser than the default. Each energy had the default, and the program's search for lower electronic states. In a magnetic slab that search keeps the order of the slab's moments.", "r²SCAN+rVV10": "Converged in the same way at its own lattice constant (+0.8%), with a cutoff of 450 eV. Its points began at PBEsol's, and it had no search of its own for other sites or paths.", "RPBE": "Converged in the same way at its own lattice constant (+2.3%), with a cutoff of 420 eV. Its points began at PBEsol's, and it had no search of its own for other sites or paths.", "search": "The learned potential PET-MAD-S v1.6.0, corrected to this case's 12 PBEsol points, proposed the structures. From 6 unlike places it found 2 sites and traced 2 paths between sites, and 4 exchanges with one surface atom, of which DFT followed the lowest if it came within about 0.6 eV of the hops. Every energy here is DFT's, but which sites a saddle joins, and the stability of each point in other directions, rest on that corrected potential. An exchange that DFT didn't follow can still end far below the adatom's lowest site.", "left_out": "The energies have no zero-point or thermal part, and no spin–orbit coupling. The cell is neutral, and the surface has no defects but those named."}, "known_errors": ["Against 87 measured barriers on flat faces, mostly of metals, r²SCAN+rVV10's median error is 26% (0.08 eV), more often too high than too low, which misses our mark of 20%. Between cases that share an adatom or a substrate and differ by over 0.1 eV, it has the right order in 169 of 186 pairs, with a mean error of 47% of the mean difference. The measurements have errors too, and those of different laboratories sometimes differ severalfold. On the 67 that all three have, the median errors are 25% in r²SCAN+rVV10, 26% in PBEsol and 19% in RPBE.", "Against 26 measured adsorption energies of metal atoms, nearly all on metals, r²SCAN+rVV10's median error is 26% (0.53 eV; always guessing the measured median gives 15%), and it binds too strongly in 21. That misses our mark of 10%.", "A harder search from other starts, begun on another potential, was made for 24 random cases of this sort. It changed none of 31 barriers by over 0.03 eV, and 2 more had a value in only one of the searches. Rearranged structures are only met by chance, and it met one over 0.1 eV below the usual search's lowest in 1 of those cases. In one its lowest site was 1.6 eV (20%) higher.", "In 15 random cases on flat metals, two more layers with a finer k-mesh and more vacuum changed barriers by a mean of 0.01 eV (2% of their mean size) and at most 0.03 eV, and adsorption energies by a mean of 0.04 eV (1% or less of their mean size) and at most 0.14 eV. In 1 case the larger cell gave no barrier. In one more the two cells' lowest sites were unlike structures, 2.8 eV apart.", "In 11 random cases on flat metals, a wider cell changed barriers by a mean of 0.01 eV (3% of their mean size) and at most 0.07 eV, and adsorption energies by a mean of 0.04 eV (1% of their mean size) and at most 0.11 eV. In one more the two cells' lowest sites were unlike structures, 1.1 eV apart."], "meanings": "An adsorption energy is from the clean slab and the free atom, and is negative where the atom binds. A barrier for hopping is the highest saddle on the lowest route that was found from the adatom's lowest site to a copy of it, less that site's energy. A structure counts as rearranged, and not as a site, if an atom of the slab has left its place, or if the adatom lies over 2 Å below where it would touch the slab from above (by covalent radii).", "doubts": ["Some of these results are doubtful; see the notes after them."], "energies_eV": {"barrier for hopping, in the easiest direction": {"PBEsol": 0.214, "r²SCAN+rVV10": 0.235, "RPBE": 0.208}, "adsorption energy": {"PBEsol": -4.836, "r²SCAN+rVV10": -4.885, "RPBE": -3.906}}, "agreement_between_methods": ["The barrier for hopping spans 0.027 eV among these 3 methods, or 12% of their mean size.", "The adsorption energy spans 0.979 eV among these 3 methods, or 22% of their mean size.", "They agree on the sign of each energy that more than one of them gives."], "rates_per_second": {"about": "At 25, 100, 250 and 400 °C, for crossing one copy of that saddle from the site that its barrier counts from, by transition-state theory with no tunnelling or recrossing. Every method takes PBEsol's prefactors, which treat the adatom alone, on a held slab, as a quantum harmonic oscillator. The prefactors haven't been checked against measurements, and an error of 0.1 eV in a barrier changes a rate 49-fold at 25 °C and 5.6-fold at 400 °C.", "hopping, in the easiest direction": {"prefactor": "1.4e12, 1.4e12, 1.4e12, 1.4e12 (from vibrations of 1.8, 1.8 and 3.3 THz at the site, and 2.3 and 3.3 THz across the saddle)", "PBEsol": "3.3e8, 1.8e9, 1.2e10, 3.4e10", "r²SCAN+rVV10": "1.5e8, 9.2e8, 7.5e9, 2.4e10", "RPBE": "4.2e8, 2.1e9, 1.4e10, 3.8e10", "fastest_over_slowest": "2.9, 2.3, 1.8, 1.6"}}, "routes_in_PBEsol": {"barrier for hopping, in the easiest direction": "Routes of this height span the whole plane. On the corrected potential one of them has 2 moves, of 1.8 and 1.8 Å, and advances by (1.6, 2.7) Å."}, "sites_and_saddles_in_PBEsol": {"lowest site": {"place": "an fcc hollow (above no atom of the second layer)", "nearest_neighbours_A": "3 Hf at 2.72", "height_over_the_clean_slab's_outermost_atom_A": 1.98, "most_displaced_atom_of_the_slab": "Hf, by 0.06 Å", "adatom's_Hirshfeld_moment_muB": 0.0, "change_in_the_work_function_eV": -0.05, "atoms_around_the_adatom_A": "Au 0.00 0.00 0.00; Hf -1.63 0.94 -1.97; Hf 1.63 0.94 -1.97; Hf 0.00 -1.88 -1.97; Hf -3.17 -1.83 -1.95; Hf 0.00 3.66 -1.95; Hf 3.17 -1.83 -1.95"}, "saddle of the hop": {"energy_over_the_lowest_site_eV": 0.214, "place": "a bridge", "nearest_neighbours_A": "2 Hf at 2.65, 1 Hf at 3.14", "height_over_the_clean_slab's_outermost_atom_A": 1.99, "most_displaced_atom_of_the_slab": "Hf, by 0.14 Å", "adatom's_Hirshfeld_moment_muB": 0.0, "change_in_the_work_function_eV": -0.04, "adatom's_rough_share_of_the_motion_along_the_path": 0.96, "atoms_around_the_adatom_A": "Au 0.00 0.00 0.00; Hf -1.69 -0.11 -2.04; Hf 1.69 -0.11 -2.04; Hf 0.00 2.52 -1.88; Hf 0.00 -2.82 -1.91; Hf 0.00 0.78 -4.34"}, "other site 1": {"energy_over_the_lowest_site_eV": 0.133, "place": "an hcp hollow (above an atom of the second layer)", "nearest_neighbours_A": "3 Hf at 2.73", "height_over_the_clean_slab's_outermost_atom_A": 2.03, "most_displaced_atom_of_the_slab": "Hf, by 0.04 Å", "adatom's_Hirshfeld_moment_muB": 0.0, "change_in_the_work_function_eV": -0.03, "atoms_around_the_adatom_A": "Au 0.00 0.00 0.00; Hf 1.61 -0.93 -2.01; Hf -1.61 -0.93 -2.01; Hf 0.00 1.86 -2.01; Hf 0.00 -3.67 -2.01; Hf 3.18 1.83 -2.01; Hf -3.18 1.83 -2.01"}}, "clean_surface": {"work_function_eV": {"PBEsol": 4.44, "r²SCAN+rVV10": 4.34, "RPBE": 4.19}, "top_layer's_d_band_centre_from_the_Fermi_level_eV": {"PBEsol": {"Hf": 1.63}}, "largest_Hirshfeld_moment_of_an_atom_muB": {"PBEsol": 0.0, "r²SCAN+rVV10": 0.88, "RPBE": 0.59}}, "free_atom": {"moment_muB": {"PBEsol": 1.0, "r²SCAN+rVV10": 1.0, "RPBE": 1.0}}, "notes_on_the_results": {"doubts": ["For the lowest site and other site 1, the program warned in r²SCAN+rVV10 that it couldn't confirm the electronic state as the lowest.", "The clean slab is magnetic in r²SCAN+rVV10 (up to 0.88 μB on an atom) and RPBE (up to 0.59 μB on an atom), but not in PBEsol. That magnetism may be an error of the functional, which its values then carry."]}, "run_times": ["r²SCAN+rVV10 relaxation of a bulk metal in the DFT code (2 atoms): 16 s on 8 vCPUs (AMD EPYC).", "r²SCAN+rVV10 relaxation of a clean slab (64 atoms): 4,021 s on 16 vCPUs (AMD EPYC).", "PBEsol relaxation of a bulk metal in the DFT code (2 atoms): 10 s on 8 vCPUs (AMD EPYC).", "PBEsol relaxation of a clean slab, 2 runs (64 atoms): 178 to 655 s each on 16 vCPUs (AMD EPYC).", "search for sites and paths on the learned potential PET-MAD-S v1.6.0 (65 atoms): 127 s on 8 vCPUs (Intel Xeon).", "PBEsol single points that steer the search in the DFT code, 2 runs (65 atoms): 128 to 393 s each on 16 vCPUs (AMD EPYC 9755, Intel Xeon 6975P-C).", "search for sites and paths on the learned potential PET-MAD-S v1.6.0, corrected to the DFT points so far, 2 runs (65 atoms): 115 to 224 s each on 8 vCPUs (AMD EPYC, Intel Xeon).", "PBEsol points that settle a minimum, and its search for lower states, in the DFT code, 2 runs (65 atoms): 1,144 to 2,368 s each on 16 vCPUs (Intel Xeon).", "PBEsol points that settle a saddle, and its search for lower states, in the DFT code (65 atoms): 1,067 s on 16 vCPUs (AMD EPYC).", "PBEsol single point of a clean slab, with the search for lower states, in the DFT code (64 atoms): 679 s on 16 vCPUs (AMD EPYC).", "PBEsol states of a free atom in the DFT code (1 atoms): 10 s on 8 vCPUs (AMD EPYC).", "PBEsol single points for the adatom's vibrations in the DFT code, 2 runs (65 atoms): 417 to 663 s each on 16 vCPUs (AMD EPYC 9755, Intel Xeon 6975P-C).", "r²SCAN+rVV10 single point of a clean slab, with the search for lower states, in the DFT code (64 atoms): 1,339 s on 16 vCPUs (AMD EPYC).", "r²SCAN+rVV10 states of a free atom in the DFT code (1 atoms): 21 s on 8 vCPUs (AMD EPYC).", "r²SCAN+rVV10 points that settle a minimum, and its search for lower states, in the DFT code, 2 runs (65 atoms): 6,368 to 14,407 s each on 16 vCPUs (Intel Xeon).", "r²SCAN+rVV10 points that settle a saddle, and its search for lower states, in the DFT code (65 atoms): 5,339 s on 16 vCPUs (Intel Xeon).", "RPBE relaxation of a bulk metal in the DFT code (2 atoms): 22 s on 8 vCPUs (AMD EPYC).", "RPBE relaxation of a clean slab, 2 runs (64 atoms): 407 to 859 s each on 16 vCPUs (AMD EPYC).", "RPBE single point of a clean slab, with the search for lower states, in the DFT code (64 atoms): 857 s on 16 vCPUs (AMD EPYC).", "RPBE states of a free atom in the DFT code (1 atoms): 9 s on 8 vCPUs (AMD EPYC).", "RPBE points that settle a minimum, and its search for lower states, in the DFT code, 2 runs (65 atoms): 1,485 to 2,050 s each on 16 vCPUs (Intel Xeon).", "RPBE points that settle a saddle, and its search for lower states, in the DFT code (65 atoms): 1,856 s on 16 vCPUs (Intel Xeon)."]}